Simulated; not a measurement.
{"series": "Core levels after adsorption of the compounds MF3 on Si₀.₅Ge₀.₅(100), with OH on each dimer's Si and H on its Ge, on alternate sides of the row", "what_changes": "the central atom M", "about": "These values are gathered from the members' own records, and the series may have further members that aren't given here. A pair of members is compared in the methods that have both. The methods disagree on it if two put it in opposite orders, each by more than any stated margin, and it's otherwise too close to tell if one is within that margin. Signs are counted likewise. A percentage is null where the mean size is within the margin. Agreement between methods doesn't show that they're right.", "quantities": [{"quantity": "shift of the named atom's line from the free molecule's, in eV", "methods_and_checks": ["Plane-wave PAW DFT in VASP 6.6.1, as the difference of total energies with and without a core hole, corrected on a surface for the hole's periodic images. Each functional takes the same structure, which r²SCAN+rVV10 in our DFT code relaxed, mostly from a learned potential's proposal. Each element's binding energies are tied to one measured line, so the functionals' agreement on their size shows little, and it's their changes between members that test them. The runs have a frozen core, and on our test molecules r²SCAN's 2p shifts of Al, Si, P and S were on average 6 to 7% larger than all-electron PySCF's, by up to 0.6 eV, and some metals' were off by as large a share or more. A small shift whose initial- and final-state parts nearly cancel can be off by a larger one. A member with unlike atoms of an element gives the sort that its note names. Unless the quantity names an element, that atom can be of another element from one member to the next, as the one that binds comes first. Outside metals each face has its own zero, its vacuum level, so a change of binding energy between faces includes that of their potentials, and spectra wouldn't show it as it stands. Members can differ in their site and coverage, and their own records have the known errors."], "members": [{"member": "BF3", "note": "1s of B in BF3, bonded to 3 F, and to O of the surface; counted from free BF3's B bonded to 3 F; its sort is unchecked against measurements", "r²SCAN": -3.76, "HSE06": -3.79, "PBEsol": -3.78}, {"member": "ClF3", "note": "2p3/2 of Cl in ClF3, bonded to H and 3 F; counted from free ClF3's Cl bonded to 3 F; its own record has a doubt. Its energy was slow to settle, probably as electrons drifted into a level that the hole pulls down, so every functional's value may include some or all of that transfer.", "r²SCAN": -6.47, "HSE06": -6.23, "PBEsol": -6.39}], "agreement": {"margin": 0.1, "all methods": {"on_each_member's_sign": {"agree": 2, "disagree": 0}, "on_each_pair's_order": {"agree": 1, "disagree": 0}}, "HSE06 against r²SCAN": {"on_each_member's_sign": {"agree": 2, "disagree": 0}, "on_each_pair's_order": {"agree": 1, "disagree": 0}, "mean_difference": 0.105, "mean_absolute_difference_as_percent_of_the_mean_size": 2.6, "mean_absolute_difference_in_changes_between_members_as_percent_of_their_mean_size": 10.0}, "PBEsol against r²SCAN": {"on_each_member's_sign": {"agree": 2, "disagree": 0}, "on_each_pair's_order": {"agree": 1, "disagree": 0}, "mean_difference": 0.03, "mean_absolute_difference_as_percent_of_the_mean_size": 1.0, "mean_absolute_difference_in_changes_between_members_as_percent_of_their_mean_size": 3.7}}}, {"quantity": "F 1s binding energy from the clean face's vacuum level, in eV", "methods_and_checks": ["Plane-wave PAW DFT in VASP 6.6.1, as the difference of total energies with and without a core hole, corrected on a surface for the hole's periodic images. Each functional takes the same structure, which r²SCAN+rVV10 in our DFT code relaxed, mostly from a learned potential's proposal. Each element's binding energies are tied to one measured line, so the functionals' agreement on their size shows little, and it's their changes between members that test them. The runs have a frozen core, and on our test molecules r²SCAN's 2p shifts of Al, Si, P and S were on average 6 to 7% larger than all-electron PySCF's, by up to 0.6 eV, and some metals' were off by as large a share or more. A small shift whose initial- and final-state parts nearly cancel can be off by a larger one. A member with unlike atoms of an element gives the sort that its note names. Unless the quantity names an element, that atom can be of another element from one member to the next, as the one that binds comes first. Outside metals each face has its own zero, its vacuum level, so a change of binding energy between faces includes that of their potentials, and spectra wouldn't show it as it stands. Members can differ in their site and coverage, and their own records have the known errors."], "members": [{"member": "BF3", "note": "1s of F in BF3, bonded to B; its sort is unchecked against measurements", "r²SCAN": 690.67, "HSE06": 690.64, "PBEsol": 690.58}, {"member": "ClF3", "note": "1s of F in ClF3, bonded to Cl; its own record has a doubt. Its energy was slow to settle, probably as electrons drifted into a level that the hole pulls down, so every functional's value may include some or all of that transfer.", "r²SCAN": 688.24, "HSE06": 688.21, "PBEsol": 688.32}], "agreement": {"margin": 0.1, "all methods": {"on_each_member's_sign": {"agree": 2, "disagree": 0}, "on_each_pair's_order": {"agree": 1, "disagree": 0}}, "HSE06 against r²SCAN": {"on_each_member's_sign": {"agree": 2, "disagree": 0}, "on_each_pair's_order": {"agree": 1, "disagree": 0}, "mean_difference": -0.03, "mean_absolute_difference_as_percent_of_the_mean_size": 0.0, "mean_absolute_difference_in_changes_between_members_as_percent_of_their_mean_size": 0.0}, "PBEsol against r²SCAN": {"on_each_member's_sign": {"agree": 2, "disagree": 0}, "on_each_pair's_order": {"agree": 1, "disagree": 0}, "mean_difference": -0.005, "mean_absolute_difference_as_percent_of_the_mean_size": 0.0, "mean_absolute_difference_in_changes_between_members_as_percent_of_their_mean_size": 7.0}}}]}